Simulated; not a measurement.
{"formula": "Cd4TeSe3", "space_group": "Pmm2", "property": "point defect", "of": {"defect": "Li on Cd's site", "site": ["Cd", "1b", 0, 0.5, 0.038]}, "method": {"name": "r²SCAN+rVV10 supercell at one k-point, searched from several starting structures in PBEsol, corrected for its size, and set against HSE06's band edges", "program": "VASP 6.6.1, with our DFT code for the band edges and the permittivity, and pydefect 0.10.1 for the correction", "known_error": "Twenty-four acceptors' levels were 0.26 eV from measured ones on average, and mostly too deep; formation energies were 0.5 eV off for Schottky and Frenkel pairs, nearly all in halides, and a like calculation of neutral oxygen vacancies was 0.8 eV off."}, "notes": ["Only the nearest neighbours are listed, so longer bonds may be left out.", "The remaining notes are on the crystal's structure and ground state.", "Without spin–orbit coupling, a narrow gap in r²SCAN+rVV10 of a compound of Sb, Te, Hg or Tl can be too wide as well as too narrow.", "With spin–orbit coupling a gap in r²SCAN+rVV10 is usually too narrow, so it needn't be nearer the real one than the gap without."], "caution": "Some of these results are doubtful; see the notes after them.", "values": {"host_band_gap_eV": 1.28, "stable_charges": [0, -1], "transition_levels": [{"charges": "0/-1", "above_valence_band_eV": 0.05, "below_conduction_band_eV": 1.23, "kind": "shallow acceptor"}], "formation_energy_with_fermi_level_at_valence_band_top_eV": {"0": 1.02, "-1": 1.07}, "formation_energy_with_fermi_level_in_mid_gap_eV": 0.43, "growth_for_these_energies": {"favours_the_defect": "most", "chemical_potentials_from_elements_at_0_K_eV": {"Li": -1.92, "Cd": -1.03}, "in_equilibrium_with": ["the phases into which the crystal would decompose, in its place", "elemental Te", "solid CdSe from the Materials Project", "solid CdTe from the Materials Project", "solid Li₂Se from the Materials Project"]}}, "structure": {"cell": {"a": 4.391, "b": 8.786, "c": 6.187}, "sites": [["Cd", "1a", 0, 0, 0], ["Cd", "1b", 0, 0.5, 0.038], ["Cd", "2h", 0.5, 0.2616, 0.5377], ["Te", "1c", 0.5, 0, 0.2792], ["Se", "1d", 0.5, 0.5, 0.278], ["Se", "2g", 0, 0.2585, 0.7789]], "relaxed_in": "r²SCAN+rVV10", "starting_structure": "a calculated one from the Materials Project"}, "ground_state": {"method": "r²SCAN+rVV10", "program": "our DFT code", "energy_above_hull_meV_per_atom": 8, "magnetic_order": "none"}, "notes_on_the_results": {"notes": ["Charges from +1 to −1 were calculated, in a supercell of 48 atoms whose images lie 10.7 Å apart. There, at one mean-value k-point, away from Γ, VASP relaxed twelve defect structures with PBEsol, and then, with r²SCAN+rVV10, the best at each charge that the defect held. A relaxation stops, often at its first step in the second functional, once it is predicted to gain under 4 meV more in the first or 8 meV in the second, and that gain is counted. One that runs out of steps may have up to 50 meV left. The size correction (after Kumagai and Oba) uses a static permittivity of 10.1 to 10.2 by axis. Of three sites it is on the one that is lowest at a charge of −1, by 0.05 and 0.10 eV in PBEsol. Its other charges were started only there, and on another site its levels may differ.", "Aligned by the mean electrostatic potential, HSE06's valence-band top lies 0.23 eV below r²SCAN+rVV10's, and its conduction-band bottom 0.23 eV above r²SCAN+rVV10's, whose gap is 0.82 eV with the supercell's settings. These values leave out spin–orbit coupling, which narrows the ground state's gap by 0.12 eV. Unless it is said below, a deep level stays put while those edges move, so its depth changes by that edge's shift.", "The level (0/−1) is shallow: no deeper state of its hole was found by a search that began in PBEsol, and a hydrogen-like model with a calculated band mass of 0.39 free-electron masses binds it by roughly 0.051 eV.", "At a charge of −1, it has 4 Se at 2.57 Å, where Cd had 4 Se at 2.65 Å.", "These energies put the crystal 8 meV per atom above its competing phases of other formulas, which is within the functional's error, so it is taken as level with them, which narrows the chemical potentials' range or fixes them.", "With the Fermi level at the valence-band top, the formation energy is 1.85 eV at a charge of +1. By these runs that charge is never stable, and in a larger cell the defect may not keep it.", "With the Fermi level less than 0.21 eV below the conduction-band bottom its energy is below zero, so it would form until it had pushed the Fermi level back."]}, "run_times": {"this_property": ["Our DFT code, r²SCAN single point, 2 runs (8 atoms): 9 s (54 k-points) and 18 s (144 k-points) on 4 vCPUs (Intel Xeon 6975P-C).", "Our DFT code, r²SCAN single point with band energies, 3 runs (8 atoms): from 12 s (96 k-points, bands at 4 k-points) to 24 s (108 k-points, bands at 4 k-points) on 4 vCPUs, summing to 55 s.", "Our DFT code, HSE06 single point (8 atoms, 90 k-points): 1.7 min on 16 vCPUs (AMD EPYC).", "Our DFT code, r²SCAN DFPT Γ-point phonons, permittivity and Born charges with their ground state (8 atoms, 96 k-points, 350-point k-mesh for the density and further k-points of its own for the field's response): 2.7 min on 16 vCPUs (Intel Xeon).", "pydefect, finite-size charge corrections, 14 runs: 2 to 3 s each on 4 vCPUs (AMD EPYC), summing to 31 s.", "Its runs, timed or not, include those on the perfect crystal, and any on an element, but not those behind its hull of competing phases."]}}